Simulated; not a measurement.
{"step": "H2O* → OH* + H*", "face": "γ-TiAl(110)", "about": "Part of a network of reactions for the thermal atomic layer deposition of TiAl on itself. The slab was cut from the crystal at rev-vdW-DF2's lattice (a = 2.808, c = 4.064 Å), and is 8.4 Å thick, with its lowest 57% of atoms held and Al outermost. Its indices are those of the usual four-atom cell, whose a is √2 times that one. In rev-vdW-DF2 it had the lowest surface energy, by only 1 to 3%, of 8 endings of 5 low-index faces that aren't polar, each in its smallest cell, at chemical potentials midway between those of the film's equilibria with its two neighbouring solids. In rev-vdW-DF2's tests of this slab with Cl, CO and an adatom, a finer k-mesh than the energies' moved an energy of adsorption by up to 0.02 eV (1.3%), a wider cell (where the site was the same) by 0.02 eV (1.4%), and more held layers by 0.09 eV (6.0%), where the percentages are of those energies' mean size. The film is taken to be this form of the crystal, though it may grow in another, or be amorphous. The clean slab has no moment in rev-vdW-DF2, but r²SCAN+rVV10 has a magnetic state that is 5 meV an atom lower, which isn't used.", "method": "Plane-wave PAW DFT in our DFT code. rev-vdW-DF2 made the structures and vibrations, from starts that learned potentials proposed, and r²SCAN+rVV10, optB88-vdW and RPBE are single points on those structures. optB88-vdW is close kin to rev-vdW-DF2, so their agreement shows little, and RPBE has no dispersion, so it binds large fragments too weakly. A star marks what is adsorbed. Each fragment is alone in its cell on a clean face, where a film that grows is crowded and rough. Energies are electronic, with no zero-point energy unless they say so. The slab is Al48Ti36, with its lowest 48 atoms held, in a cell of 1.37 nm² by 25 Å, with a dipole correction. Its k-mesh is 2×2 shifted for structures and 3×3 for energies, which are extrapolated from a Gaussian smearing of 0.2 eV. Each energy had a search for lower electronic states. rev-vdW-DF2's also tested for a magnet, and the other methods have spin only where it found one. Wavenumbers are with the slab held still, so by the reduced mass the stretch of a bond to one of its atoms is too low, by up to about half where that atom is much the lighter. Reactants and products are each at their lowest found, and apart, from runs that aren't among those timed here. Free molecules and solids were relaxed in rev-vdW-DF2 too, in cells and meshes of their own, and each method has one cutoff for them and the slab. Atoms count as bonded within 1.22 times the sum of their covalent radii plus 0.1 Å, and hollows of different stacking aren't told apart.", "search": "The learned potential PET-MAD began 18 scans and 40 guesses with the bonds half made, and refined the lowest, which it also tried at 24 other places. Another learned potential climbed from 32 copies of the lowest tops. DFT tried 2 of the lowest paths, and a lower one may exist. Moves between sites and conformers are taken to be faster than the step. One calculator jumped between all these structures, which is the likely cause of any warning on its trajectory's energy.", "known_errors": ["Against 15 barriers of small molecules on Ru, Rh, Ir and NiAl, derived from measurements (three are those of functionals that match molecular beams, one of them RPBE), the mean absolute error was 0.41 eV (46% of the mean size) in rev-vdW-DF2, 0.50 (55%) in r²SCAN+rVV10, 0.35 (39%) in optB88-vdW and 0.16 (18%) in RPBE. On average rev-vdW-DF2 put the 7 from the gas 0.56 eV (77%) too low, the 5 splittings on the surface 0.29 eV (31%) too low and the 3 recombinations 0.28 eV (22%) too high. In rev-vdW-DF2, 29 differences between them of over 0.2 eV (0.87 on average) were 58% off, and 86% had the right sign. So rev-vdW-DF2 missed our pass mark (0.2 eV and 25%, with differences under 50% off and 85% right in sign). RPBE met it. Trends between faces are barely tested. No measured case had a halogen, a precursor or a large ligand, or was on Mo or a silicide.", "A random 162 steps were searched again on PET-MAD alone, about three times as hard and from another seed. In rev-vdW-DF2 its top was over 0.1 eV lower (about 14% of a typical barrier) in 24, and that much higher in 11. Only 10 of the lower ones were converged saddles that lead to the products, and those were at most 0.5 eV lower.", "As a test of the program alone, VASP made r²SCAN+rVV10 single points on the same structures for 1099 steps of smaller fragments without spin. Its barriers differed from our DFT code's by a mean 0.004 eV (0.6% of their mean size), and by at most 0.03."], "outcome": "The top is a saddle that was converged on DFT's forces, with a negative curvature along its mode. DFT relaxations from its two sides gave the structures before and after it. Those could stop at 0.05 eV/Å, so either may be a shelf and no true minimum.", "top_above_the_reactants_eV": {"rev-vdW-DF2": 0.34, "r²SCAN+rVV10": 0.4, "optB88-vdW": 0.33, "RPBE": 0.48, "range": "0.15 eV, 39% of their mean size (0.07 eV without RPBE)"}, "top_above_the_free_molecule_eV": {"rev-vdW-DF2": -0.21, "r²SCAN+rVV10": -0.24, "optB88-vdW": -0.21, "RPBE": 0.22, "range": "0.46 eV, 209% of their mean size (0.03 eV without RPBE)", "signs": "differ, but only by RPBE's"}, "reaction_energy_eV": {"rev-vdW-DF2": -1.29, "r²SCAN+rVV10": -1.32, "optB88-vdW": -1.36, "RPBE": -1.01, "range": "0.35 eV, 28% of their mean size (0.07 eV without RPBE)", "signs": "agree"}, "rates": {"about": "By transition-state theory, at kT/h over the highest in free energy of the top and the two sides, with no tunnelling, diffusion or count of equivalent paths. Where two fragments meet, a constant is per site, and is to be multiplied by both coverages. The adsorbate's atoms vibrate harmonically on a rigid slab, with imaginary modes and those under 50 cm⁻¹ raised to that, which understates the entropy of what is loosely bound.", "°C": [200, 300, 400], "forward": {"rev-vdW-DF2_zero_point_change_to_the_top_eV": -0.18, "rev-vdW-DF2_prefactor_over_the_top_at_300_°C_per_s": "4.0e+11", "log10_rate_constant_per_s": {"rev-vdW-DF2": [9.9, 10.2, 10.4], "r²SCAN+rVV10": [9.2, 9.6, 9.9], "optB88-vdW": [9.9, 10.2, 10.4], "RPBE": [8.3, 8.9, 9.3], "range": [1.6, 1.3, 1.1], "range_without_RPBE": [0.7, 0.6, 0.5]}}, "backward": {"rev-vdW-DF2_zero_point_change_to_the_top_eV": -0.08, "rev-vdW-DF2_prefactor_over_the_top_at_300_°C_per_s": "1.4e+13", "log10_rate_constant_per_s": {"rev-vdW-DF2": [-3.5, -0.5, 1.6], "r²SCAN+rVV10": [-4.5, -1.3, 0.9], "optB88-vdW": [-4.1, -1.0, 1.1], "RPBE": [-2.0, 0.7, 2.6], "range": [2.5, 2.0, 1.7], "range_without_RPBE": [1.0, 0.8, 0.7]}}, "from_the_gas": {"about": "Of an ideal gas that is trapped at every collision, and then either leaves or takes this step, on 15 sites a nm².", "collisions_per_site_and_s_at_10_Pa": [19000.0, 17000.0, 16000.0], "log10_chance_per_collision": {"rev-vdW-DF2": [-0.2, -0.4, -0.6], "r²SCAN+rVV10": [-0.1, -0.2, -0.4], "optB88-vdW": [-0.1, -0.4, -0.6], "RPBE": [-4.1, -3.9, -3.6], "range": [4.0, 3.7, 3.2], "range_without_RPBE": [0.1, 0.2, 0.2]}}}, "in_rev-vdW-DF2": {"apart": {"H2O*": "O to 1 Al", "H*": "H to 1 Al and 2 Ti", "OH*": "O to 2 Al"}, "along_the_path": {"before": {"eV_against_the_top_on_the_structures_mesh": -0.34, "parting_O1–H2_Å": 0.98, "bonded": "O to 1 Al"}, "top": {"eV_against_the_top_on_the_structures_mesh": 0.0, "parting_O1–H2_Å": 1.29, "bonded": "O to 1 Al"}, "after": {"eV_against_the_top_on_the_structures_mesh": -1.33, "parting_O1–H2_Å": 2.79, "bonded": "O to 1 Al; H to 1 Al and 2 Ti"}}, "at_the_top": {"bonds_to_the_slab_Å": {"O1–Al(s)": [1.89]}, "own_bonds_Å": {"O1–H3": 0.98}, "bader_charge_e": -0.76, "bader_charges_e": {"O1": -1.29, "H2": -0.02, "H3": 0.54}, "work_function_eV": {"clean": 4.29, "with_it": 4.19}, "largest_move_of_a_slab_atom_Å": 0.24, "wavenumbers_cm-1": "1247i 127 191 429 446 669 784 1097 3566", "structure_Å": "O1 0.00 0.00 1.58; H2 -0.93 0.01 0.69; H3 -0.11 -0.85 2.06; Al(s) 1.26 -0.01 0.17"}}, "notes": ["No barrier was sought between the gas and its adsorbed state."], "run_times": ["a search for a fragment's poses with the learned potential PET-MAD (87 atoms): 111 s on 16 vCPUs (AMD EPYC).", "a search for a step's saddles with the learned potential PET-MAD (87 atoms): 1,537 s on 16 vCPUs (AMD EPYC).", "rev-vdW-DF2 search for a saddle and its ends in our DFT code, with the learned potential PET-MAD choosing the steps (87 atoms): 1,420 s on 16 vCPUs (Intel Xeon).", "rev-vdW-DF2 relaxation of a slab in our DFT code (84 atoms): 24 s on 16 vCPUs (AMD EPYC).", "rev-vdW-DF2 single point on a slab in our DFT code, with a search for lower electronic states, 3 runs (84 to 87 atoms): 22 to 474 s each on 16 vCPUs (AMD EPYC, Intel Xeon).", "r²SCAN+rVV10 single point on a slab in our DFT code, with a search for lower electronic states, 2 runs (84 to 87 atoms): 85 to 228 s each on 16 vCPUs (AMD EPYC, Intel Xeon).", "optB88-vdW single point on a slab in our DFT code, with a search for lower electronic states, 2 runs (84 to 87 atoms): 35 to 69 s each on 16 vCPUs (AMD EPYC, Intel Xeon).", "RPBE single point on a slab in our DFT code, with a search for lower electronic states, 2 runs (84 to 87 atoms): 26 to 186 s each on 16 vCPUs (AMD EPYC, Intel Xeon).", "searches for saddles and their ends with a learned potential, and not DFT (87 atoms): 5 s on one shared H100.", "rev-vdW-DF2 force constants of an adsorbate by finite differences in our DFT code (87 atoms): 316 s on 16 vCPUs (Intel Xeon)."]}